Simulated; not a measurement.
{"formula": "Li3CaVN3", "space_group": "R-3", "property": "Bader charges", "method": {"name": "r²SCAN, with Bader's analysis of the density", "program": "our DFT code", "known_error": "In our tests on over 100 crystals, our DFT code's and VASP's mean charges of an element differed by 0.01 e in the median, and by about 0.3 e at most, in perchlorates, where our DFT code's match a calculation with all the electrons."}, "notes": ["A Bader charge is not an oxidation state: in a salt it's usually smaller, and in an alloy it also counts how the atoms share the space.", "Our own script averages the atoms' charges, and gives any maximum of the density on a bond between two like atoms of a non-metal or metalloid to those atoms.", "The remaining notes are on the crystal's structure and ground state.", "The gap in r²SCAN is typically 20 to 30% too narrow, by our tests."], "values": {"mean_charges_e": {"Li": 0.86, "Ca": 1.5, "V": 1.48, "N": -1.85}, "mean_basin_volumes_Å3": {"Li": 3.1, "Ca": 12.9, "V": 10.3, "N": 19.2}}, "structure": {"cell": {"a": 5.782, "c": 18.689}, "sites": [["Li", "18f", 0.0276, 0.3995, 0.37], ["Ca", "6c", 0, 0, 0.1598], ["V", "6c", 0, 0, 0.4325], ["N", "18f", 0.0061, 0.303, 0.5883]], "relaxed_in": "r²SCAN", "starting_structure": "a calculated one from the Open Quantum Materials Database"}, "ground_state": {"method": "r²SCAN", "program": "our DFT code", "energy_above_hull_meV_per_atom": 21, "magnetic_order": "none"}, "run_times": {"this_property": ["Our DFT code, r²SCAN single point with Bader charges (16 atoms, 245 k-points): 24 s on 4 vCPUs (Intel Xeon)."]}}